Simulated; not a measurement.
{"formula": "Na2CaCeBr8", "space_group": "P2/m", "property": "spin–orbit splittings at the band edges", "method": {"name": "r²SCAN with spin–orbit coupling", "program": "dft", "known_error": "In our tests on 11 semiconductors with no atom heavier than tellurium, r²SCAN's split-off energies were typically 5% under the measured ones (in Carrier and Wei, arXiv:cond-mat/0403409), while its gaps are usually too narrow, and its spin splittings have had only one test against measurement (Sakano et al., arXiv:1205.3005)."}, "notes": ["The bands, and so the gap, were made self-consistent with spin–orbit coupling, with no atom moved.", "The crystal has an inversion, which with time reversal keeps every level twofold, so no band's spins are split.", "Coordinates of k are in the reciprocal axes of the conventional cell.", "The remaining notes are on the crystal's structure and ground state.", "r²SCAN leaves the 4f electron of trivalent Ce at the Fermi level, which can make an insulator a metal. A partly filled 4f shell has several states in r²SCAN, and a calculation can end in one that is up to 0.1 eV per atom above the lowest."], "caution": "The crystal's structure or ground state is in some doubt; see the notes after the results.", "structure": {"cell": {"a": 6.508, "b": 8.595, "c": 6.918, "beta": 92.42}, "sites": [["Na", "2i", 0, 0.2368, 0], ["Ca", "1g", 0.5, 0, 0.5], ["Ce", "1h", 0.5, 0.5, 0.5], ["Br", "2m", 0.2473, 0, 0.1668], ["Br", "2n", 0.2498, 0.5, 0.1661], ["Br", "4o", 0.2606, 0.2624, 0.6518]], "relaxed_in": "r²SCAN+rVV10", "starting_structure": "a calculated one from the Alexandria database"}, "values": {"r²SCAN_gap_without_the_coupling_eV": 0.66, "r²SCAN_gap_with_the_coupling_eV": 0.57, "valence_top_at": "zone-boundary point k = (0.5, 0, 0)", "conduction_bottom_at": "zone-boundary point k = (0, 0.5, 0)", "valence_spin_splitting_meV": 0, "valence_spin_splitting_coefficient_α_eV_Å": 0, "conduction_spin_splitting_meV": 0, "conduction_spin_splitting_coefficient_α_eV_Å": 0}, "ground_state": {"method": "r²SCAN+rVV10", "program": "dft", "energy_above_hull_meV_per_atom": 38, "magnetic_order": "none"}, "notes_on_the_results": {"notes": ["Without the coupling, the conduction edge at the zone-boundary point k = (0.5, 0, 0) has three levels within 173 meV. With it, the second pair of levels there lies 170 meV higher than the first, and the third 241 meV higher. The closest fit to one threefold level has a split-off energy of 136 meV. That doesn't count as a value, since they may be unrelated f levels of Ce.", "Without the coupling, the valence edge isn't a threefold level that lies clear of the other bands, so it gets no split-off energy.", "The remaining notes are on the crystal's structure and ground state.", "At its size, the gap in r²SCAN+rVV10 is typically 20 to 40% too narrow, by our tests, and can be under half the real one.", "Its Ce comes out tetravalent, with no moment, which is doubtful in a compound without N, O, F or Cl: in our tests Ce was trivalent in all 30 such compounds that had a gap and a measured structure, though most of their formulas ask for that. So the real crystal, if it exists, may have moments on Ce, and then a narrower gap or none, whatever the method's usual error."]}, "run_times": {"this_property": ["r²SCAN single point, 2 runs (12 atoms): 11 s (24 k-points) and 21 s (96 k-points) on 4 vCPUs (Intel Xeon).", "r²SCAN single point with band energies (12 atoms, 60 k-points, bands at 96 k-points): 12 s on 16 vCPUs (Intel Xeon).", "r²SCAN single point with band energies (12 atoms, 60 k-points, bands at 10 k-points): 23 s on 4 vCPUs (Intel Xeon).", "r²SCAN+SOC single point with band energies (12 atoms, 36 k-points, with a search for the band edges over many further k-points): 15 s on 16 vCPUs (Intel Xeon).", "Together these used 11 vCPU-minutes."]}}